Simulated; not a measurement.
{"formula": "LaY3Al8", "space_group": "P3m1", "property": "relaxed structure and formation energy", "method": {"name": "r²SCAN", "program": "dft", "known_error": "On alloys and other crystals with few anions or none in our tests, it missed measured formation enthalpies by 0.05 eV per atom and volumes by 1.5% on average. Its competing phases and elements may have used any of our builds. Put on one zero, their energies agreed within 0.13 meV per atom in nine of ten, but about one magnetic run in fifty ended in another state."}, "notes": ["A learned potential took the relaxation's first steps, and DFT finished it. No distortion of lower symmetry was looked for, except any that an order of spins or orbitals brings, so the crystal may be unstable against one.", "The hull is built from a list of measured and predicted phases of these elements, in the same method. Most of those were relaxed by a learned potential and then loosely by DFT, which in a few left the potential's cell as it was.", "In our tests the cohesive energies of 22 transition metals missed by 0.4 eV per atom on average, and a compound carries its elements' errors in proportion.", "The states at the Fermi level are averaged over about 0.1 eV.", "A label such as Y1 counts that element's sites, in the structure's order.", "The formation energy is relative to double hcp La, hcp Y (ferromagnetic in r²SCAN, unlike the real metal; the moments lower that metal by about 40 meV per Y atom) and fcc Al."], "caution": "Some of these results are doubtful; see the notes after them.", "structure": {"cell": {"a": 5.579, "c": 9.261}, "sites": [["La", "1a", 0, 0, 0], ["Y", "1a", 0, 0, 0.3631], ["Y", "1b", "1/3", "2/3", 0.4977], ["Y", "1b", "1/3", "2/3", 0.8639], ["Al", "1c", "2/3", "1/3", 0.4346], ["Al", "1c", "2/3", "1/3", 0.9298], ["Al", "3d", 0.4965, 0.5035, 0.1879], ["Al", "3d", 0.8368, 0.1632, 0.6775]], "relaxed_in": "r²SCAN", "before_relaxation": {"source": "a calculated one from the Alexandria database", "space_group": "P3m1", "cell": {"a": 5.601, "c": 9.25}, "sites": [["La", "1a", 0, 0, 0], ["Y", "1a", 0, 0, 0.3631], ["Y", "1b", "1/3", "2/3", 0.4982], ["Y", "1b", "1/3", "2/3", 0.8627], ["Al", "1c", "2/3", "1/3", 0.435], ["Al", "1c", "2/3", "1/3", 0.9298], ["Al", "3d", 0.4957, 0.5043, 0.1874], ["Al", "3d", 0.8377, 0.1623, 0.6779]]}}, "values": {"formation_energy_eV_per_atom": -0.543, "energy_above_hull_meV_per_atom": 28, "cohesive_energy_eV_per_atom": 4.3, "band_gap_eV": 0.0, "states_at_fermi_level_per_eV_per_atom": 0.54, "unenhanced_sommerfeld_coefficient_mJ_per_K2_per_mol_of_atoms": 1.28, "density_g_per_cm3": 4.13, "volume_Å3_per_atom": 20.81, "magnetic_order": "none", "dimensions_of_bonding": 3, "is_polar": true, "nearest_neighbours_Å": {"Al–Al": 2.73, "Y–Al": 3.23, "La–Al": 3.29}, "neighbours": {"La": "12 Al (9 at 3.29 and 3 at 3.38 Å) and 4 Y (1 at 3.36 and 3 at 3.46 Å)", "Y1": "12 Al (6 at 3.23, 3 at 3.29 and 3 at 3.31 Å), 1 La at 3.36 Å and 3 Y at 3.45 Å", "Y2": "12 Al (6 at 3.25 and 6 at 3.27 Å) and 4 Y (1 at 3.39 and 3 at 3.45 Å)", "Y3": "12 Al (9 at 3.28 and 3 at 3.39 Å), 1 Y at 3.39 Å and 3 La at 3.46 Å", "Al1": "6 Al (3 at 2.79 and 3 at 2.81 Å) and 6 Y (3 at 3.27 and 3 at 3.29 Å) [icosahedron]", "Al2": "6 Al (3 at 2.86 and 3 at 2.90 Å), 3 Y at 3.28 Å and 3 La at 3.29 Å [icosahedron]", "Al3": "6 Al at 2.73 to 2.90 Å, 4 Y (2 at 3.23, 1 at 3.27 and 1 at 3.39 Å) and 2 La at 3.29 Å [icosahedron]", "Al4": "6 Al at 2.73 to 2.86 Å, 5 Y (2 at 3.25, 2 at 3.28 and 1 at 3.31 Å) and 1 La at 3.38 Å [icosahedron]"}, "lowest_mixture_of_other_formulas": [{"formula": "YAl2", "space_group": "Fd-3m", "share_of_atoms": 0.75, "formation_energy_eV_per_atom": -0.581, "structure_is_from": "the Materials Project"}, {"formula": "LaAl2", "space_group": "Fd-3m", "share_of_atoms": 0.25, "formation_energy_eV_per_atom": -0.541, "structure_is_from": "the Materials Project"}], "energy_above_that_mixture_meV_per_atom": 28}, "notes_on_the_results": {"notes": ["Another structure of this formula, one from Alexandria in space group R3m, lies 13 meV per atom below the crystal. That structure has a formation energy of −0.556 eV per atom and 20.8 Å³ per atom, and is listed with 12 atoms in its primitive cell. On its own mesh of k-points, that structure's gap is zero in r²SCAN.", "No lower state came from starting with parallel or opposed spins."]}, "run_times": {"relaxation_and_ground_state": ["The learned potential PET-MAD, first guess at the structure, which DFT may not use (12 atoms): 13 s on 4 vCPUs (AMD EPYC).", "r²SCAN single point, 10 runs (12 atoms): from 9 s (192 k-points, light settings) to 26 s (450 k-points) on 4 vCPUs, summing to 3.0 min.", "r²SCAN single point, 2 runs (24 atoms, spin-polarised, light settings): 10 s (98 k-points) and 16 s (96 k-points) on 16 vCPUs (AMD EPYC).", "r²SCAN relaxation, 2 runs (12 atoms): 10 s (196 k-points, 5 steps) and 13 s (450 k-points, 4 steps) on 16 vCPUs (AMD EPYC).", "r²SCAN single point with band energies (12 atoms, 240 k-points, bands at 117 k-points): 11 s on 16 vCPUs (AMD EPYC).", "Together these used 29 vCPU-minutes."]}}